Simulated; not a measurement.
{"series": "Ions by the loss of OH from GeFₙ(OH)2, in the gas", "what_changes": "the number of F ligands, n", "about": "These values are gathered from the members' own records, and the series may have further members that aren't given here. A pair of members is compared in the methods that have both. The methods disagree on it if two put it in opposite orders, each by more than any stated margin, and it's otherwise too close to tell if one is within that margin. Signs are counted likewise. A percentage is null where the mean size is within the margin. Agreement between methods doesn't show that they're right.", "quantities": [{"quantity": "the threshold at 0 K of dissociative attachment, with the electron on what is lost, in eV", "methods_and_checks": ["A threshold is the least energy that an electron has to bring for the parts at rest, with no barrier or resonance calculated, and a negative one means that the step gives out energy. Single points in PySCF, in a triple-zeta basis with diffuse functions (quadruple zeta for CCSD(T)), on ωB97X-D3(BJ) structures, with a shared spin–orbit shift and, unless the value is vertical, zero-point energy. A member may never have been made. Each ion has the lowest form that any start reached. Other isomers weren't searched for, and may lie lower. Thresholds of attachment aren't checked against measurements."], "members": [{"member": "e⁻ + Ge(OH)2 → Ge(OH) + OH⁻", "ωB97M-V": 2.81, "PBE0-D3(BJ)": 2.83, "r²SCAN-D4": 2.85, "B2GP-PLYP-D3(BJ)": 2.79, "CCSD(T)": 2.79}, {"member": "e⁻ + GeF(OH)2 → GeF(OH) + OH⁻", "ωB97M-V": 0.18, "PBE0-D3(BJ)": 0.41, "r²SCAN-D4": 0.48, "B2GP-PLYP-D3(BJ)": 0.24, "CCSD(T)": 0.21}, {"member": "e⁻ + GeF2(OH)2 → GeF2(OH) + OH⁻", "ωB97M-V": 2.67, "PBE0-D3(BJ)": 2.69, "r²SCAN-D4": 2.62, "B2GP-PLYP-D3(BJ)": 2.71, "CCSD(T)": 2.81}], "agreement": {"margin": 0.05, "all methods": {"on_each_member's_sign": {"agree": 3, "disagree": 0}, "on_each_pair's_order": {"agree": 2, "disagree": 0, "too_close_to_tell": 1}}, "PBE0-D3(BJ) against ωB97M-V": {"on_each_member's_sign": {"agree": 3, "disagree": 0}, "on_each_pair's_order": {"agree": 3, "disagree": 0}, "mean_difference": 0.09, "mean_absolute_difference_as_percent_of_the_mean_size": 4.8, "mean_absolute_difference_in_changes_between_members_as_percent_of_their_mean_size": 8.0}, "r²SCAN-D4 against ωB97M-V": {"on_each_member's_sign": {"agree": 3, "disagree": 0}, "on_each_pair's_order": {"agree": 3, "disagree": 0}, "mean_difference": 0.0967, "mean_absolute_difference_as_percent_of_the_mean_size": 6.9, "mean_absolute_difference_in_changes_between_members_as_percent_of_their_mean_size": 13.3}, "B2GP-PLYP-D3(BJ) against ωB97M-V": {"on_each_member's_sign": {"agree": 3, "disagree": 0}, "on_each_pair's_order": {"agree": 3, "disagree": 0}, "mean_difference": 0.0267, "mean_absolute_difference_as_percent_of_the_mean_size": 2.1, "mean_absolute_difference_in_changes_between_members_as_percent_of_their_mean_size": 3.0}, "CCSD(T) against ωB97M-V": {"on_each_member's_sign": {"agree": 3, "disagree": 0}, "on_each_pair's_order": {"agree": 2, "disagree": 0, "too_close_to_tell": 1}, "mean_difference": 0.05, "mean_absolute_difference_as_percent_of_the_mean_size": 3.4, "mean_absolute_difference_in_changes_between_members_as_percent_of_their_mean_size": 6.1}}}, {"quantity": "the threshold at 0 K of dissociative ionisation, in eV", "methods_and_checks": ["A threshold is the least energy that an electron has to bring for the parts at rest, with no barrier or resonance calculated, and a negative one means that the step gives out energy. Single points in PySCF, in a triple-zeta basis with diffuse functions (quadruple zeta for CCSD(T)), on ωB97X-D3(BJ) structures, with a shared spin–orbit shift and, unless the value is vertical, zero-point energy. A member may never have been made. Each ion has the lowest form that any start reached. Other isomers weren't searched for, and may lie lower. The check that follows covers only the members that are marked as within it. On 16 measured thresholds of dissociative ionisation (of halomethanes, three hydrides and three carbonyls), ωB97M-V is off by a mean of 0.25 eV (2.1%), which passes the limit of 3% that was set beforehand, as do its trends."], "members": [{"member": "e⁻ + Ge(OH)2 → Ge(OH)⁺ + OH + 2 e⁻", "ωB97M-V": 11.29, "PBE0-D3(BJ)": 11.32, "r²SCAN-D4": 11.43, "B2GP-PLYP-D3(BJ)": 11.35, "CCSD(T)": 11.44}, {"member": "e⁻ + GeF(OH)2 → GeF(OH)⁺ + OH + 2 e⁻", "ωB97M-V": 12.47, "PBE0-D3(BJ)": 12.45, "r²SCAN-D4": 12.49, "B2GP-PLYP-D3(BJ)": 12.54, "CCSD(T)": 12.63}, {"member": "e⁻ + GeF2(OH)2 → GeF2(OH)⁺ + OH + 2 e⁻", "ωB97M-V": 13.61, "PBE0-D3(BJ)": 13.52, "r²SCAN-D4": 13.55, "B2GP-PLYP-D3(BJ)": 13.63, "CCSD(T)": 13.73}], "agreement": {"margin": 0.05, "all methods": {"on_each_member's_sign": {"agree": 3, "disagree": 0}, "on_each_pair's_order": {"agree": 3, "disagree": 0}}, "PBE0-D3(BJ) against ωB97M-V": {"on_each_member's_sign": {"agree": 3, "disagree": 0}, "on_each_pair's_order": {"agree": 3, "disagree": 0}, "mean_difference": -0.0267, "mean_absolute_difference_as_percent_of_the_mean_size": 0.4, "mean_absolute_difference_in_changes_between_members_as_percent_of_their_mean_size": 5.2}, "r²SCAN-D4 against ωB97M-V": {"on_each_member's_sign": {"agree": 3, "disagree": 0}, "on_each_pair's_order": {"agree": 3, "disagree": 0}, "mean_difference": 0.0333, "mean_absolute_difference_as_percent_of_the_mean_size": 0.6, "mean_absolute_difference_in_changes_between_members_as_percent_of_their_mean_size": 8.6}, "B2GP-PLYP-D3(BJ) against ωB97M-V": {"on_each_member's_sign": {"agree": 3, "disagree": 0}, "on_each_pair's_order": {"agree": 3, "disagree": 0}, "mean_difference": 0.05, "mean_absolute_difference_as_percent_of_the_mean_size": 0.4, "mean_absolute_difference_in_changes_between_members_as_percent_of_their_mean_size": 2.2}, "CCSD(T) against ωB97M-V": {"on_each_member's_sign": {"agree": 3, "disagree": 0}, "on_each_pair's_order": {"agree": 3, "disagree": 0}, "mean_difference": 0.143, "mean_absolute_difference_as_percent_of_the_mean_size": 1.2, "mean_absolute_difference_in_changes_between_members_as_percent_of_their_mean_size": 1.7}}}, {"quantity": "the threshold at 0 K of dissociative attachment, with the electron on what remains, in eV", "methods_and_checks": ["A threshold is the least energy that an electron has to bring for the parts at rest, with no barrier or resonance calculated, and a negative one means that the step gives out energy. Single points in PySCF, in a triple-zeta basis with diffuse functions (quadruple zeta for CCSD(T)), on ωB97X-D3(BJ) structures, with a shared spin–orbit shift and, unless the value is vertical, zero-point energy. A member may never have been made. Each ion has the lowest form that any start reached. Other isomers weren't searched for, and may lie lower. Thresholds of attachment aren't checked against measurements."], "members": [{"member": "e⁻ + Ge(OH)2 → Ge(OH)⁻ + OH", "ωB97M-V": 3.98, "PBE0-D3(BJ)": 3.74, "r²SCAN-D4": 3.72, "B2GP-PLYP-D3(BJ)": 3.99, "CCSD(T)": 3.96}, {"member": "e⁻ + GeF(OH)2 → GeF(OH)⁻ + OH", "ωB97M-V": 1.53, "PBE0-D3(BJ)": 1.53, "r²SCAN-D4": 1.59, "B2GP-PLYP-D3(BJ)": 1.62, "CCSD(T)": 1.63}, {"member": "e⁻ + GeF2(OH)2 → GeF2(OH)⁻ + OH", "ωB97M-V": 1.0, "PBE0-D3(BJ)": 1.05, "r²SCAN-D4": 1.06, "B2GP-PLYP-D3(BJ)": 1.15, "CCSD(T)": 1.25}], "agreement": {"margin": 0.05, "all methods": {"on_each_member's_sign": {"agree": 3, "disagree": 0}, "on_each_pair's_order": {"agree": 3, "disagree": 0}}, "PBE0-D3(BJ) against ωB97M-V": {"on_each_member's_sign": {"agree": 3, "disagree": 0}, "on_each_pair's_order": {"agree": 3, "disagree": 0}, "mean_difference": -0.0633, "mean_absolute_difference_as_percent_of_the_mean_size": 4.5, "mean_absolute_difference_in_changes_between_members_as_percent_of_their_mean_size": 9.7}, "r²SCAN-D4 against ωB97M-V": {"on_each_member's_sign": {"agree": 3, "disagree": 0}, "on_each_pair's_order": {"agree": 3, "disagree": 0}, "mean_difference": -0.0467, "mean_absolute_difference_as_percent_of_the_mean_size": 5.8, "mean_absolute_difference_in_changes_between_members_as_percent_of_their_mean_size": 10.7}, "B2GP-PLYP-D3(BJ) against ωB97M-V": {"on_each_member's_sign": {"agree": 3, "disagree": 0}, "on_each_pair's_order": {"agree": 3, "disagree": 0}, "mean_difference": 0.0833, "mean_absolute_difference_as_percent_of_the_mean_size": 3.8, "mean_absolute_difference_in_changes_between_members_as_percent_of_their_mean_size": 4.7}, "CCSD(T) against ωB97M-V": {"on_each_member's_sign": {"agree": 3, "disagree": 0}, "on_each_pair's_order": {"agree": 3, "disagree": 0}, "mean_difference": 0.11, "mean_absolute_difference_as_percent_of_the_mean_size": 5.7, "mean_absolute_difference_in_changes_between_members_as_percent_of_their_mean_size": 9.1}}}]}